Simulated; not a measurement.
{"formula": "KGaP2O7", "space_group": "P2_1/c", "property": "Bader charges", "method": {"name": "r²SCAN, with Bader's analysis of the density", "program": "our DFT code", "known_error": "In our tests on over 100 crystals, our DFT code's and VASP's mean charges of an element differed by 0.01 e in the median, and by about 0.3 e at most, in perchlorates, where our DFT code's match a calculation with all the electrons."}, "notes": ["Sites are numbered by element in the order of the structure's list, and are given only where an element's atoms differ by 0.05 e or more.", "A Bader charge is not an oxidation state: in a salt it's usually smaller, and in an alloy it also counts how the atoms share the space.", "Our own script averages the atoms' charges, and gives any maximum of the density on a bond between two like atoms of a non-metal or metalloid to those atoms.", "The remaining notes are on the crystal's structure and ground state.", "The gap in r²SCAN is typically 20 to 30% too narrow, by our tests."], "structure": {"cell": {"a": 7.328, "b": 9.856, "c": 8.182, "beta": 106.81}, "sites": [["K", "4e", 0.1753, 0.1788, 0.0544], ["Ga", "4e", 0.2368, 0.5999, 0.2608], ["P", "4e", 0.1311, 0.5966, 0.8316], ["P", "4e", 0.4408, 0.6358, 0.6915], ["O", "4e", 0.0055, 0.5058, 0.2785], ["O", "4e", 0.0811, 0.737, 0.7533], ["O", "4e", 0.1424, 0.592, 0.0163], ["O", "4e", 0.3196, 0.6049, 0.5122], ["O", "4e", 0.3386, 0.5573, 0.8149], ["O", "4e", 0.3586, 0.0781, 0.7652], ["O", "4e", 0.4526, 0.7148, 0.2434]], "relaxed_in": "r²SCAN", "starting_structure": "a calculated one from the Materials Project"}, "values": {"mean_charges_e": {"K": 0.9, "Ga": 2.16, "P": 3.89, "O": -1.55}, "charges_of_unlike_sites_e": {"O1": -1.53, "O2": -1.54, "O3": -1.54, "O4": -1.55, "O5": -1.6, "O6": -1.53, "O7": -1.53}, "mean_basin_volumes_Å3": {"K": 19.6, "Ga": 6.7, "P": 2.8, "O": 15.3}}, "ground_state": {"method": "r²SCAN", "program": "our DFT code", "energy_above_hull_meV_per_atom": 0, "magnetic_order": "none"}, "run_times": {"this_property": ["Our DFT code, r²SCAN single point with Bader charges (44 atoms, 72 k-points): 38 s on 16 vCPUs (AMD EPYC)."]}}